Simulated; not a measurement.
{"reaction": "Ti(OiPr)4 + HF → TiF(OiPr)3 + iPrOH", "what": "Exchange of OiPr in tetraisopropoxotitanium (TTIP) with HF, in the gas", "ligands": {"OiPr": "isopropoxo"}, "about": "Each species is calculated as one uncharged molecule in vacuum, in its lowest form found, whatever its form in a real solid, liquid or vapour. Molecules are chosen to fill series, and some have never been made.", "series": ["Exchange of OiPr in M(OiPr)4 with HF, in the gas", "Exchange of X in TiX4 with HF, in the gas", "Exchange of OiPr in Ti(OiPr)4 with a co-reactant, in the gas"], "method": {"program": "The DFT code, in Gaussian basis sets, with all electrons and scalar relativity (X2C).", "structures": "Shapes, conformers and spins were searched with the learned potential OrbMol-v2. The lowest few of each spin were then relaxed in PBE0-D3(BJ), which also gave the harmonic vibrations. That used x2c-TZVPPall on C and H, and the energies' basis on other atoms.", "energies": "Single points on those structures, each with a search for lower electronic states, in x2c-TZVPPall (quadruple zeta from K on) with added diffuse functions, and with no counterpoise correction. Open shells are unrestricted, and so is a singlet where that lowers it. Each species has the spin that is lowest in ωB97M-V, which is the main method. ωB97M(2) is a double hybrid.", "thermal_terms": "An ideal gas at 1 bar, of rigid rotors with PBE0-D3(BJ)'s unscaled harmonic vibrations. The entropy of modes under about 100 cm⁻¹ is damped by Grimme's formula. Only one conformer counts, so entropies and free energies of floppy molecules are rough. All the methods share these terms, and the spin–orbit shift.", "charges_and_bond_orders": "Intrinsic charges and spin populations come from the DFT code's own form of intrinsic atomic orbitals, and bond orders are Wiberg–Mayer indices in similar orbitals.", "spin_orbit_coupling": "Only degenerate radicals' first-order lowering is counted, from their PBE0 orbitals, or for a free atom from the DFT code's built-in PBE atom."}, "check_against_measurements": "This reaction counts as unchecked, as the check had too few cases like it. On 30 measured exchange enthalpies (nearly all the mean, per ligand, of replacing all of a centre's halides, methyls or hydrides with HF or water), ωB97M-V is off by a mean of 5 kJ/mol (11%), and passes the marks that were set beforehand.", "check_of_the_search": "Of 139 random reactions that were searched again, with 2.5 times the effort and other random starts, 0 of 263 species and 2 of 32 saddles came out over 4 kJ/mol lower. The largest fall in a barrier was 41 kJ/mol (13%). The reaction enthalpies moved by a mean of 0.1 kJ/mol (0.04%). That leaves out 1 whose repeat hadn't ended.", "products_less_reactants": {"enthalpy_at_298_K_kJ_per_mol": {"ωB97M-V": -43.9, "PBE0-D3(BJ)": -41.5, "r²SCAN-D4": -46.1, "ωB97M(2)": -40.4}, "agreement": "The 4 values agree on its sign. They span 6 kJ/mol, or 13% of ωB97M-V's.", "its_parts_kJ_per_mol": {"ωB97M-V electronic energy": -47.6, "spin–orbit shift": 0.0, "PBE0-D3(BJ) zero-point energy": 8.4, "heating to 298 K": -4.7}, "PBE0-D3(BJ)_entropy_at_298_K_J_per_mol_K": 32, "ωB97M-V_Gibbs_energy_at_1_bar_kJ_per_mol": {"298 K": -53, "500 K": -62, "700 K": -71}, "D3(BJ)_dispersion's_part_of_PBE0's_value_kJ_per_mol": 14.0}, "barrier": {"path": "One step, in the reactant's spin, in which one molecule of the co-reactant binds to the centre, and passes a hydrogen to the leaving ligand's donor atom. No other mechanism was searched, and one may be faster. Any complex of the two reactants isn't calculated here. Where a Lewis acid meets a base such as NH3 or H2O, the barrier from their complex can be higher by 100 kJ/mol or more.", "search": "It's the lowest found in 48 tries with the learned potential OrbMol-v2, refined in PBE0-D3(BJ). Only the potential's own saddle, which lies close by, was followed downhill to both sides.", "check_against_measurements": "This kind of step is unchecked, as the check had no such case. A check on 9 measured activation energies (of β-hydride elimination from alkyls of B, Al and Ga, and of the decay of SiH4, Si2H6 and GeH4) missed its marks, as only 5 gave a saddle in PBE0. With ωB97M-V added for such saddles, 9 of the same cases give one, and ωB97M-V is off by a mean of 10 kJ/mol (6.3%), and most on Si2H6, whose saddle lies under its products. Its changes between like molecules are 83% off, and too few are clear for a verdict.", "notes": ["The saddle lies below the separate reactants, which first bind to each other."], "from_the_separate_reactants_to_the_saddle_without_tunnelling": {"enthalpy_at_298_K_kJ_per_mol": {"ωB97M-V": -26.1, "PBE0-D3(BJ)": -24.9, "r²SCAN-D4": -37.3, "ωB97M(2)": -25.5}, "agreement": "The 4 values agree on its sign. They span 12 kJ/mol, or 47% of ωB97M-V's.", "its_parts_kJ_per_mol": {"ωB97M-V electronic energy": -22.3, "spin–orbit shift": 0.0, "PBE0-D3(BJ) zero-point energy": 2.0, "heating to 298 K": -5.8}, "PBE0-D3(BJ)_entropy_at_298_K_J_per_mol_K": -155, "ωB97M-V_Gibbs_energy_at_1_bar_kJ_per_mol": {"298 K": 20, "500 K": 52, "700 K": 83}, "D3(BJ)_dispersion's_part_of_PBE0's_value_kJ_per_mol": -6.1}, "saddle_in_PBE0-D3(BJ)": {"imaginary_wavenumber_cm⁻¹": 381, "breaking": [{"bond": "F–H", "length_Å": 1.118, "order": 0.39}, {"bond": "Ti–O", "length_Å": 1.978, "order": 0.52}], "forming": [{"bond": "O–H", "length_Å": 1.216, "order": 0.4}, {"bond": "Ti–F", "length_Å": 2.229, "order": 0.2}], "moving_hydrogen's_intrinsic_charge_e": 0.41, "centre's_intrinsic_charge_e": 1.53, "atoms_Å": "Ti 0.000 0.000 0.000; C -1.806 -3.097 -0.228; C -2.463 -1.746 -0.028; C -3.744 -1.600 -0.824; O -1.579 -0.718 -0.411; H -2.475 -3.898 0.093; H -0.885 -3.162 0.352; H -1.565 -3.248 -1.282; H -2.680 -1.612 1.038; H -4.473 -2.353 -0.518; H -4.180 -0.613 -0.670; H -3.543 -1.727 -1.890; C -1.508 2.241 -2.348; C -0.178 1.560 -2.609; C -0.291 0.456 -3.642; O 0.339 1.032 -1.411; H -1.399 3.019 -1.591; H -2.237 1.510 -1.991; H -1.890 2.699 -3.262; H 0.543 2.308 -2.962; H -0.997 -0.303 -3.297; H 0.678 -0.018 -3.804; H -0.646 0.854 -4.594; C 1.895 -2.664 -1.860; C 2.363 -1.510 -0.996; C 3.621 -1.842 -0.220; O 1.346 -1.165 -0.086; H 2.663 -2.937 -2.587; H 1.678 -3.536 -1.239; H 0.987 -2.394 -2.402; H 2.555 -0.639 -1.639; H 3.445 -2.698 0.434; H 4.439 -2.086 -0.901; H 3.925 -0.995 0.397; C 0.809 3.612 0.858; C 1.093 2.393 1.710; C 2.507 1.877 1.523; O 0.143 1.383 1.408; H 0.946 3.371 -0.197; H -0.216 3.952 1.008; H 1.487 4.427 1.120; H 0.945 2.653 2.764; H 3.234 2.631 1.830; H 2.686 1.638 0.472; H 2.673 0.976 2.115; F -0.417 -0.657 2.088; H -0.112 0.418 2.103"}}, "rates": {"method": "Transition-state theory for this one path, with no tunnelling or recrossing, for a free precursor molecule in 100 Pa of the co-reactant. It's capped where the step or its reverse would outrun the collisions of hard spheres 5 Å across. Where the two bind by over about 90 kJ/mol, most of the precursor can be held as their complex, and reacts more slowly than this. It's the forward rate alone, in the high-pressure limit, so a small molecule at a reactor's pressure can be far slower, and a surface far faster. The rates aren't checked against measurements, and an error of 10 kJ/mol changes one 8-fold at 300 °C. The methods share their entropies, whose error can be tenfold too, and isn't in the spread.", "200 °C": {"log10_of_the_rate_per_s": {"ωB97M-V": 4.8, "PBE0-D3(BJ)": 4.6, "r²SCAN-D4": 6.0, "ωB97M(2)": 4.7}, "spread_across_methods_in_powers_of_ten": 1.4, "in_ωB97M-V": {"set_by": "the saddle", "ΔH_kJ_per_mol": -27, "log10_of_the_prefactor_of_exp(−ΔH/RT)_per_s": 1.7}}, "300 °C": {"log10_of_the_rate_per_s": {"ωB97M-V": 4.3, "PBE0-D3(BJ)": 4.2, "r²SCAN-D4": 5.3, "ωB97M(2)": 4.3}, "spread_across_methods_in_powers_of_ten": 1.1, "in_ωB97M-V": {"set_by": "the saddle", "ΔH_kJ_per_mol": -28, "log10_of_the_prefactor_of_exp(−ΔH/RT)_per_s": 1.8}}, "400 °C": {"log10_of_the_rate_per_s": {"ωB97M-V": 4.0, "PBE0-D3(BJ)": 3.9, "r²SCAN-D4": 4.9, "ωB97M(2)": 4.0}, "spread_across_methods_in_powers_of_ten": 1.0, "in_ωB97M-V": {"set_by": "the saddle", "ΔH_kJ_per_mol": -28, "log10_of_the_prefactor_of_exp(−ΔH/RT)_per_s": 1.9}}}, "species": [{"species": "Ti(OiPr)4", "name": "tetraisopropoxotitanium (TTIP)", "formula": "C12H28O4Ti", "spin": "singlet", "starts_relaxed": {"by the learned potential": 56, "by DFT, until clearly higher": 2}, "in_PBE0-D3(BJ)": {"bonds_to_the_centre": [{"ligand": "OiPr", "count": 4, "distances_Å": {"Ti–O": 1.792}, "bond_order": 0.98, "relaxed_force_constant_N_per_m": 344, "ligand's_intrinsic_charge_e": -0.37}], "angles_degrees": {"O–Ti–O": [108, 109, 110, 111]}, "centre's_charge_e": {"intrinsic": 1.48, "Bader": 2.32}, "dipole_moment_D": 1.73, "highest_filled_level_eV": -7.33, "orbital_gap_eV": 6.83, "zero_point_energy_kJ_per_mol": 1031.8, "entropy_at_298_K_J_per_mol_K": 687, "strongest_harmonic_infrared_bands_[cm⁻¹,km/mol]": [[626, 299], [1033, 577], [1175, 992], [1192, 406], [3129, 300]], "atoms_Å": "Ti 0.000 0.000 0.000; C -1.862 -3.023 0.758; C -2.476 -1.800 0.104; C -2.776 -2.026 -1.366; O -1.633 -0.690 0.260; H -2.532 -3.881 0.680; H -1.664 -2.831 1.813; H -0.916 -3.273 0.273; H -3.416 -1.559 0.619; H -3.481 -2.850 -1.496; H -3.209 -1.130 -1.812; H -1.857 -2.272 -1.905; C -1.978 2.315 -1.919; C -0.645 1.803 -2.430; C -0.793 0.951 -3.676; O 0.007 1.066 -1.431; H -1.836 2.925 -1.026; H -2.628 1.476 -1.659; H -2.476 2.921 -2.678; H -0.002 2.662 -2.665; H -1.430 0.089 -3.467; H 0.180 0.590 -4.010; H -1.245 1.527 -4.486; C 3.101 -0.879 -1.675; C 2.093 -1.902 -1.184; C 1.335 -2.549 -2.328; O 1.195 -1.304 -0.287; H 3.828 -1.343 -2.345; H 2.588 -0.080 -2.215; H 3.637 -0.438 -0.834; H 2.626 -2.684 -0.627; H 0.795 -1.788 -2.896; H 2.019 -3.064 -3.005; H 0.615 -3.275 -1.948; C 0.696 3.345 1.372; C 1.264 2.027 1.865; C 2.691 1.812 1.394; O 0.444 0.967 1.453; H 0.702 3.369 0.280; H -0.332 3.468 1.716; H 1.288 4.185 1.740; H 1.254 2.027 2.963; H 3.351 2.590 1.784; H 2.736 1.841 0.302; H 3.061 0.842 1.730"}}, {"species": "HF", "name": "hydrogen fluoride", "formula": "HF", "smiles": "F", "spin": "singlet"}, {"species": "TiF(OiPr)3", "name": "fluorotriisopropoxotitanium", "formula": "C9H21FO3Ti", "spin": "singlet", "starts_relaxed": {"by the learned potential": 56, "by DFT, until clearly higher": 2}, "in_PBE0-D3(BJ)": {"bonds_to_the_centre": [{"ligand": "F", "count": 1, "distances_Å": {"Ti–F": 1.786}, "bond_order": 0.77, "relaxed_force_constant_N_per_m": 384, "ligand's_intrinsic_charge_e": -0.52}, {"ligand": "OiPr", "count": 3, "distances_Å": {"Ti–O": 1.777}, "bond_order": 1.02, "relaxed_force_constant_N_per_m": 377, "ligand's_intrinsic_charge_e": -0.34}], "angles_degrees": {"F–Ti–O": [109, 110], "O–Ti–O": [109]}, "centre's_charge_e": {"intrinsic": 1.55, "Bader": 2.35}, "dipole_moment_D": 3.91, "highest_filled_level_eV": -7.81, "orbital_gap_eV": 7.06, "zero_point_energy_kJ_per_mol": 781.0, "entropy_at_298_K_J_per_mol_K": 589, "strongest_harmonic_infrared_bands_[cm⁻¹,km/mol]": [[627, 247], [722, 235], [1037, 402], [1169, 769], [3131, 170]], "atoms_Å": "Ti 0.000 0.000 0.000; F 0.767 1.523 0.530; C -1.580 -1.547 2.867; C -0.409 -2.171 2.134; C -0.810 -3.408 1.354; O 0.176 -1.231 1.269; H -2.015 -2.257 3.573; H -2.352 -1.246 2.155; H -1.259 -0.663 3.419; H 0.362 -2.447 2.864; H 0.051 -3.829 0.832; H -1.214 -4.171 2.022; H -1.575 -3.156 0.616; C -3.294 -1.227 -1.304; C -2.822 0.210 -1.190; C -2.453 0.804 -2.534; O -1.726 0.283 -0.312; H -4.180 -1.292 -1.938; H -2.509 -1.847 -1.744; H -3.544 -1.629 -0.321; H -3.623 0.811 -0.741; H -2.120 1.836 -2.417; H -1.642 0.231 -2.989; H -3.311 0.791 -3.209; C 2.576 -2.156 -1.345; C 1.448 -1.596 -2.189; C 0.457 -2.663 -2.610; O 0.782 -0.576 -1.488; H 3.270 -1.365 -1.062; H 3.127 -2.920 -1.898; H 2.176 -2.606 -0.434; H 1.873 -1.132 -3.089; H 0.950 -3.435 -3.205; H -0.345 -2.229 -3.209; H 0.017 -3.136 -1.730"}}, {"species": "iPrOH", "name": "isopropanol", "formula": "C3H8O", "smiles": "CC(C)O", "spin": "singlet"}], "run_times": ["search over shapes, conformers and spins, with the learned potential OrbMol-v2, 4 runs (2 to 45 atoms): 10 to 1,999 s each on 4 vCPUs (AMD EPYC).", "PBE0-D3(BJ) relaxations and vibrations, in the DFT code, 2 runs (35 to 45 atoms): 284 to 665 s each on 16 vCPUs (AMD EPYC).", "single points in four functionals, with PBE0's charges and bond orders, in the DFT code, 3 runs (35 to 47 atoms): 165 to 293 s each on 16 vCPUs (AMD EPYC).", "PBE0-D3(BJ) relaxations and vibrations, in the DFT code, 2 runs (2 to 12 atoms): 4 to 21 s each on 4 vCPUs (AMD EPYC).", "single points in four functionals, with PBE0's charges and bond orders, in the DFT code, 2 runs (2 to 12 atoms): 9 to 40 s each on 4 vCPUs (AMD EPYC).", "search for the saddle point, with the learned potential OrbMol-v2 (47 atoms): 2,818 s on 4 vCPUs (AMD EPYC).", "PBE0-D3(BJ) saddle search and vibrations, in the DFT code (47 atoms): 417 s on 16 vCPUs (AMD EPYC)."]}